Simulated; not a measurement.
{"series": "Binding of C₃H₄N₂, to give M(I) with 2 × imidazole, at a net charge of +1", "what_changes": "the element M", "about": "These values are gathered from the members' own records, and the series may have further members that aren't given here. A pair of members is compared in the methods that have both. The methods disagree on it if two put it in opposite orders, each by more than any stated margin, and it's otherwise too close to tell if one is within that margin. Signs are counted likewise. A percentage is null where the mean size is within the margin. Agreement between methods doesn't show that they're right.", "quantities": [{"quantity": "log₁₀ K of binding, with 12 outer waters", "methods_and_checks": ["Single points in def2-TZVPD and SMD water, with any CCSD(T) in a local approximation (DLPNO) and near its basis limit, on B3LYP-D4's structures and vibrations of the lowest forms that a learned potential proposed, at 25 °C. Any CCSD(T) has ωB97M-V's outer waters. All methods share their arrangements, which scatter by about 6 kJ/mol a solute, so small differences between members may be chance. Against 553 binding constants that were measured, or follow from measured constants, ωB97M-V's values with 12 outer waters were 2.5 powers of ten off on average (50% of their mean size), with a mean error of +1.8. The other methods' average misses were: PBE0-D3(BJ) 3.3, r²SCAN-D4 2.9, CCSD(T) 2.5 (on 131). Between like-charged cases that differ only in the ion or the ligand, the 2741 changes were off by 67% of their measured mean size, and 92% of the 1754 of a power of ten or more had the right sign. Within one oxidation state, the 2708 changes were off by 67% of their measured mean size, and 92% of the 1736 of a power of ten or more had the right sign. The check of ωB97M-V, whose marks were 2 powers of ten, 50% and 85%, was missed."], "members": [{"member": "Cu", "note": "[Cu(C₃H₄N₂)(H₂O)₂]⁺ + C₃H₄N₂ ⇌ [Cu(C₃H₄N₂)₂]⁺ + 2 H₂O. Its record lists a doubt.", "ωB97M-V": 5.5, "PBE0-D3(BJ)": 6.3, "r²SCAN-D4": 5.6, "CCSD(T)": 7.9}, {"member": "Ag", "note": "[Ag(C₃H₄N₂)(H₂O)₂]⁺ + C₃H₄N₂ ⇌ [Ag(C₃H₄N₂)₂]⁺ + 2 H₂O.", "ωB97M-V": 6.0, "PBE0-D3(BJ)": 6.8, "r²SCAN-D4": 6.1, "CCSD(T)": 7.8}, {"member": "Au", "note": "[Au(C₃H₄N₂)(H₂O)]⁺ + C₃H₄N₂ ⇌ [Au(C₃H₄N₂)₂]⁺ + H₂O.", "ωB97M-V": 10.0, "PBE0-D3(BJ)": 10.6, "r²SCAN-D4": 10.4, "CCSD(T)": 11.4}], "agreement": {"margin": 0.5, "all methods": {"on_each_member's_sign": {"agree": 3, "disagree": 0}, "on_each_pair's_order": {"agree": 2, "disagree": 0, "too_close_to_tell": 1}}, "PBE0-D3(BJ) against ωB97M-V": {"on_each_member's_sign": {"agree": 3, "disagree": 0}, "on_each_pair's_order": {"agree": 2, "disagree": 0, "too_close_to_tell": 1}, "mean_difference": 0.733, "mean_absolute_difference_as_percent_of_the_mean_size": 10.2, "mean_absolute_difference_in_changes_between_members_as_percent_of_their_mean_size": 4.4}, "r²SCAN-D4 against ωB97M-V": {"on_each_member's_sign": {"agree": 3, "disagree": 0}, "on_each_pair's_order": {"agree": 2, "disagree": 0, "too_close_to_tell": 1}, "mean_difference": 0.2, "mean_absolute_difference_as_percent_of_the_mean_size": 2.8, "mean_absolute_difference_in_changes_between_members_as_percent_of_their_mean_size": 6.7}, "CCSD(T) against ωB97M-V": {"on_each_member's_sign": {"agree": 3, "disagree": 0}, "on_each_pair's_order": {"agree": 2, "disagree": 0, "too_close_to_tell": 1}, "mean_difference": 1.87, "mean_absolute_difference_as_percent_of_the_mean_size": 26.0, "mean_absolute_difference_in_changes_between_members_as_percent_of_their_mean_size": 22.2}}}, {"quantity": "log₁₀ K of binding, with no outer waters", "methods_and_checks": ["Single points in def2-TZVPD and SMD water, with any CCSD(T) in a local approximation (DLPNO) and near its basis limit, on B3LYP-D4's structures and vibrations of the lowest forms that a learned potential proposed, at 25 °C. Each species' form was chosen by ωB97M-V, allowing for outer waters, and so needn't be its lowest without them, or in another method. Against 553 binding constants that were measured, or follow from measured constants, ωB97M-V's values with no outer waters were 9.3 powers of ten off on average (185% of their mean size), with a mean error of +9.3. The other methods' average misses were: PBE0-D3(BJ) 10.0, r²SCAN-D4 10.1, LC-ωPBE-D3(BJ) 10.4, CCSD(T) 9.1 (on 188). Between like-charged cases that differ only in the ion or the ligand, the 2741 changes were off by 121% of their measured mean size, and 93% of the 1754 of a power of ten or more had the right sign. Within one oxidation state, the 2708 changes were off by 120% of their measured mean size, and 93% of the 1736 of a power of ten or more had the right sign. The check of ωB97M-V, whose marks were 2 powers of ten, 50% and 85%, was missed."], "members": [{"member": "Cu", "note": "[Cu(C₃H₄N₂)(H₂O)₂]⁺ + C₃H₄N₂ ⇌ [Cu(C₃H₄N₂)₂]⁺ + 2 H₂O. Its record lists a doubt.", "ωB97M-V": 7.2, "PBE0-D3(BJ)": 8.4, "r²SCAN-D4": 7.8, "LC-ωPBE-D3(BJ)": 9.1, "CCSD(T)": 9.5}, {"member": "Ag", "note": "[Ag(C₃H₄N₂)(H₂O)₂]⁺ + C₃H₄N₂ ⇌ [Ag(C₃H₄N₂)₂]⁺ + 2 H₂O.", "ωB97M-V": 6.4, "PBE0-D3(BJ)": 7.8, "r²SCAN-D4": 7.4, "LC-ωPBE-D3(BJ)": 8.2, "CCSD(T)": 8.1}, {"member": "Au", "note": "[Au(C₃H₄N₂)(H₂O)]⁺ + C₃H₄N₂ ⇌ [Au(C₃H₄N₂)₂]⁺ + H₂O.", "ωB97M-V": 10.8, "PBE0-D3(BJ)": 12.1, "r²SCAN-D4": 11.8, "LC-ωPBE-D3(BJ)": 12.3, "CCSD(T)": 12.3}], "agreement": {"margin": 0.5, "all methods": {"on_each_member's_sign": {"agree": 3, "disagree": 0}, "on_each_pair's_order": {"agree": 2, "disagree": 0, "too_close_to_tell": 1}}, "PBE0-D3(BJ) against ωB97M-V": {"on_each_member's_sign": {"agree": 3, "disagree": 0}, "on_each_pair's_order": {"agree": 3, "disagree": 0}, "mean_difference": 1.3, "mean_absolute_difference_as_percent_of_the_mean_size": 16.0, "mean_absolute_difference_in_changes_between_members_as_percent_of_their_mean_size": 4.5}, "r²SCAN-D4 against ωB97M-V": {"on_each_member's_sign": {"agree": 3, "disagree": 0}, "on_each_pair's_order": {"agree": 2, "disagree": 0, "too_close_to_tell": 1}, "mean_difference": 0.867, "mean_absolute_difference_as_percent_of_the_mean_size": 10.7, "mean_absolute_difference_in_changes_between_members_as_percent_of_their_mean_size": 9.1}, "LC-ωPBE-D3(BJ) against ωB97M-V": {"on_each_member's_sign": {"agree": 3, "disagree": 0}, "on_each_pair's_order": {"agree": 3, "disagree": 0}, "mean_difference": 1.73, "mean_absolute_difference_as_percent_of_the_mean_size": 21.3, "mean_absolute_difference_in_changes_between_members_as_percent_of_their_mean_size": 9.1}, "CCSD(T) against ωB97M-V": {"on_each_member's_sign": {"agree": 3, "disagree": 0}, "on_each_pair's_order": {"agree": 3, "disagree": 0}, "mean_difference": 1.83, "mean_absolute_difference_as_percent_of_the_mean_size": 22.5, "mean_absolute_difference_in_changes_between_members_as_percent_of_their_mean_size": 18.2}}}, {"quantity": "the product's shortest bond from the centre to that ligand, in Å", "methods_and_checks": ["B3LYP-D4 in C-PCM water, with no outer waters. Each species' form was chosen by ωB97M-V, allowing for outer waters, and so needn't be its lowest without them, or in another method."], "members": [{"member": "Cu", "note": "In [Cu(C₃H₄N₂)₂]⁺.", "B3LYP-D4": 1.889}, {"member": "Ag", "note": "In [Ag(C₃H₄N₂)₂]⁺.", "B3LYP-D4": 2.095}, {"member": "Au", "note": "In [Au(C₃H₄N₂)₂]⁺.", "B3LYP-D4": 2.03}]}]}